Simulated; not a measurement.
{"formula": "SnO", "space_group": "Cmce", "property": "effective masses", "method": {"name": "r²SCAN+rVV10 without spin–orbit coupling or phonons, as the bare bands' conductivity masses, averaged over each edge's carriers at 300 K", "program": "The DFT code and BoltzTraP2 26.3.1", "known_error": "In our tests against HSE06 with spin–orbit coupling, r²SCAN's mean masses were 8% off for the electrons of 12 semiconductors and 13% off for the holes of nine, which were mostly too light."}, "notes": ["The layers lie in the ab plane.", "A carrier's mass is the harmonic mean over directions.", "The distance to the next band is the least at one k-point, among the states within 0.1 eV of the edge.", "Coordinates of k are in the reciprocal axes of the conventional cell.", "The remaining notes are on the crystal's structure and ground state.", "The gap in r²SCAN+rVV10 is typically 20 to 30% too narrow, by our tests."], "caution": "The crystal's structure or ground state is in some doubt; see the notes after the results.", "structure": {"cell": {"a": 4.508, "b": 5.163, "c": 12.143}, "sites": [["Sn", "8f", 0, 0.1799, 0.1142], ["O", "8f", 0, 0.2209, 0.9392]], "relaxed_in": "r²SCAN+rVV10", "starting_structure": "a calculated one from the Materials Project"}, "values": {"electron_mass_mₑ": 0.33, "electron_masses_by_direction_mₑ": {"along a": 0.26, "along b": 0.29, "along c": 0.55}, "electron_mass_within_layers_mₑ": 0.27, "electron_density_of_states_mass_mₑ": 0.91, "effective_density_of_conduction_states_at_300_K_per_cm3": 2.2e+19, "conduction_bottom_at": "near k = (0.38, 0.38, 0)", "distance_to_the_next_conduction_band_eV": 0.78, "hole_mass_mₑ": 0.8, "hole_masses_by_direction_mₑ": {"along c": 0.33, "along a": 1.8, "along b": 4.9}, "hole_mass_within_layers_mₑ": 2.7, "hole_density_of_states_mass_mₑ": 1.4, "effective_density_of_valence_states_at_300_K_per_cm3": 4.1e+19, "valence_top_at": "Γ", "distance_to_the_next_valence_band_eV": 1.24}, "ground_state": {"method": "r²SCAN+rVV10", "program": "dft", "energy_above_hull_meV_per_atom": 191, "magnetic_order": "none"}, "notes_on_the_results": {"notes": ["The remaining notes are on the crystal's structure and ground state.", "The crystal's relaxation began in space group Cmc2_1 with 8 atoms in the primitive cell, and ended within 0.03 Å of the higher symmetry of space group Cmce.", "Another structure of this formula, a measured one (COD 1100021) in space group P4/nmm, lies 152 meV per atom below the crystal."]}, "run_times": {"this_property": ["r²SCAN+rVV10 single point with band energies, 3 runs (8 atoms, 72 k-points): from 7 s (bands at 1 k-point) to 26 s (bands at 78 k-points) on 4 vCPUs, summing to 51 s.", "r²SCAN+rVV10 single point with band energies, 4 runs (8 atoms, 72 k-points): from 9 s (bands at 320 k-points) to 11 s (bands at 284 k-points) on 16 vCPUs, summing to 40 s.", "BoltzTraP2, band interpolation and Boltzmann transport (8 atoms, 4 bands, 677 irreducible k-points): 38 s on 4 vCPUs (Intel Xeon).", "Together these used 17 vCPU-minutes."]}}